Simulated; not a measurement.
{"formula": "BaPd2SnS4", "space_group": "I-42m", "property": "relaxed structure and formation energy", "method": {"name": "r²SCAN", "program": "dft", "known_error": "On compounds other than oxides and halides in our tests, it missed measured formation enthalpies by 0.06 eV per atom and volumes by 1.6% on average. Its competing phases and elements may have used any of our builds. Put on one zero, their energies agreed within 0.13 meV per atom in nine of ten, but about one magnetic run in fifty ended in another state."}, "notes": ["A learned potential took the relaxation's first steps, and DFT finished it. No distortion of lower symmetry was looked for, except any that an order of spins or orbitals brings, so the crystal may be unstable against one.", "The values with spin–orbit coupling rest on a further run, with no atom moved. All the others leave it out.", "The hull is built from a list of measured and predicted phases of these elements, in the same method. Most of those were relaxed by a learned potential and then loosely by DFT, which in a few left the potential's cell as it was.", "In our tests the cohesive energies of 22 transition metals missed by 0.4 eV per atom on average, and a compound carries its elements' errors in proportion.", "The states at the Fermi level are averaged over about 0.1 eV.", "Our list of phases has no other structure of this formula, so none was compared."], "values": {"formation_energy_eV_per_atom": -0.902, "energy_above_hull_meV_per_atom": 111, "cohesive_energy_eV_per_atom": 4.07, "band_gap_eV": 0.0, "states_at_fermi_level_per_eV_per_atom": 0.22, "unenhanced_sommerfeld_coefficient_mJ_per_K2_per_mol_of_atoms": 0.51, "density_g_per_cm3": 5.41, "volume_Å3_per_atom": 22.89, "magnetic_order": "none", "formation_energy_with_spin_orbit_eV_per_atom": -0.898, "band_gap_with_spin_orbit_eV": 0.0, "states_at_fermi_level_with_spin_orbit_per_eV_per_atom": 0.22, "dimensions_of_bonding": 3, "is_polar": false, "nearest_neighbours_Å": {"Pd–S": 2.46, "Sn–S": 2.47, "Ba–S": 3.19}, "neighbours": {"Ba": "8 S (4 at 3.19 and 4 at 3.21 Å) [distorted BaS₈ triangular dodecahedron]", "Pd": "4 S at 2.46 Å [PdS₄, with angles of 92 and 157°]", "Sn": "4 S at 2.47 Å [SnS₄ tetrahedron, angles 102 to 113°]", "S": "2 Pd at 2.46 Å, 1 Sn at 2.47 Å and 2 Ba at 3.19 and 3.21 Å"}, "shortest_distances_of_other_pairs_Å": {"Ba–Pd": 3.92, "Pd–Sn": 3.92}, "lowest_mixture_of_other_formulas": [{"formula": "Ba2SnS4", "space_group": "P2_1/c", "share_of_atoms": 0.438, "formation_energy_eV_per_atom": -1.684, "structure_is_from": "the Materials Project"}, {"formula": "PdS", "space_group": "P4_2/m", "share_of_atoms": 0.375, "formation_energy_eV_per_atom": -0.467, "structure_is_from": "the Materials Project"}, {"formula": "PdSnS", "space_group": "P2_13", "share_of_atoms": 0.188, "formation_energy_eV_per_atom": -0.538, "structure_is_by_analogy": true}], "energy_above_that_mixture_meV_per_atom": 111}, "structure": {"cell": {"a": 6.691, "c": 8.183}, "sites": [["Ba", "2a", 0, 0, 0], ["Pd", "4d", 0, 0.5, 0.25], ["Sn", "2b", 0, 0, 0.5], ["S", "8i", 0.2032, 0.2032, 0.311]], "relaxed_in": "r²SCAN", "before_relaxation": {"source": "a calculated one from the Alexandria database", "space_group": "I-42m", "cell": {"a": 6.709, "c": 8.332}, "sites": [["Ba", "2a", 0, 0, 0], ["Pd", "4d", 0, 0.5, 0.25], ["Sn", "2b", 0, 0, 0.5], ["S", "8i", 0.2045, 0.2045, 0.3098]]}}, "notes_on_the_results": {"notes": ["Through its 8 S, Ba shares edges with 8 Pd and 2 Sn, and corners with 8 Ba and 4 Sn. Through its 4 S, Pd shares edges with 4 Ba, and corners with 4 Pd (Pd–S–Pd 148°) and 4 Sn. Through its 4 S, Sn shares edges with 2 Ba, and corners with 4 Ba and 8 Pd.", "The formation energy is relative to bcc Ba, fcc Pd (ferromagnetic in r²SCAN, unlike the real metal; the moments lower that metal by about 10 meV per Pd atom), grey Sn and orthorhombic S₈.", "No lower state came from starting with parallel or opposed spins.", "It has no gap, as the valence and conduction bands overlap, by at least 0.45 eV.", "With spin–orbit coupling it has no gap, as the valence and conduction bands overlap by at least 0.44 eV. Without it there is none, as they overlap by at least 0.45 eV. The two overlaps come from different k-points, so a change in them needn't all be the coupling's."]}, "run_times": {"relaxation_and_ground_state": ["The learned potential PET-MAD, first guess at the structure, which DFT may not use (8 atoms): 15 s on 4 vCPUs (Intel Xeon).", "r²SCAN single point, 9 runs: from 9 s (8 atoms, 192 k-points, light settings) to 25 s (16 atoms, 96 k-points, spin-polarised, light settings) on 4 vCPUs (AMD EPYC), summing to 2.6 min.", "r²SCAN single point, 2 runs (16 atoms, 96 k-points, spin-polarised, light settings): 14 s each on 16 vCPUs (AMD EPYC).", "r²SCAN relaxation (8 atoms, 192 k-points, 6 steps): 22 s on 4 vCPUs (AMD EPYC).", "r²SCAN single point with band energies, 3 runs (8 atoms, 7×7×7 k-mesh): from 16 s (bands at 15 k-points) to 42 s (bands at 114 k-points) on 4 vCPUs (AMD EPYC), summing to 77 s.", "r²SCAN single point with band energies (8 atoms, 7×7×7 k-mesh, bands at 349 k-points): 16 s on 16 vCPUs (AMD EPYC).", "r²SCAN single point with density of states (8 atoms, 5×5×5 k-mesh, 10×10×10 k-mesh for the density of states): 28 s on 4 vCPUs (AMD EPYC).", "r²SCAN+SOC single point with density of states (8 atoms, 5×5×5 k-mesh, 10×10×10 k-mesh for the density of states): 20 s on 16 vCPUs (AMD EPYC).", "r²SCAN+SOC single point with band energies (8 atoms, 5×5×5 k-mesh, bands at 10 k-points): 8 s on 16 vCPUs (AMD EPYC).", "Together these used 39 vCPU-minutes."]}}